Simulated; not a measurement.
{"formula": "TlRu2O8", "space_group": "C2/m", "property": "plasma frequency and Fermi velocity", "method": {"name": "r²SCAN", "program": "The DFT code and BoltzTraP2 26.3.1", "known_error": "In our tests on 28 metals, its plasma frequencies missed the measured ones by 13% in the median and were mostly too high, most of all in the magnets Fe and FeSn, at 1.7 and 2.6 times the measured."}, "notes": ["BoltzTraP2 interpolated the bands from 896 irreducible k-points. The sums over the Fermi surface are at 300 K, without spin–orbit coupling. The plasma frequency is Drude's, unscreened. All electrons are taken to have one mean free path λ, which isn't calculated. Correlations that make electrons heavier are left out.", "These are the figures of the magnetic order that is given, and can change much with that order.", "The remaining notes are on the crystal's structure and ground state.", "Without a U, r²SCAN can turn an insulating oxide or halide with moments into a metal.", "r²SCAN can give a metal moments that are too large, or that the real one lacks, and can choose the wrong order."], "structure": {"cell": {"a": 10.647, "b": 5.481, "c": 6.874, "beta": 110.98}, "sites": [["Tl", "2a", 0, 0, 0], ["Ru", "4i", 0.213, 0, 0.6971], ["O", "4i", 0.1619, 0, 0.4307], ["O", "4i", 0.3839, 0, 0.8069], ["O", "8j", 0.1489, 0.2456, 0.782]], "relaxed_in": "r²SCAN", "starting_structure": "a calculated one from the Alexandria database"}, "values": {"plasma_frequency_eV": 1.03, "rms_fermi_velocity_1e5_m_per_s": 1.08, "resistivity_times_mean_free_path_1e-16_ohm_m2": 53.8, "lowest_plasma_frequency_eV": 0.82, "highest_plasma_frequency_eV": 1.28, "resistivity_times_mean_free_path_along_best_axis_1e-16_ohm_m2": 38.8, "resistivity_times_mean_free_path_along_worst_axis_1e-16_ohm_m2": 73.9, "spin_polarisation_of_current_percent": 99}, "ground_state": {"method": "r²SCAN", "program": "dft", "energy_above_hull_meV_per_atom": 92, "magnetic_order": "ferromagnetic"}, "notes_on_the_results": {"notes": ["The plasma frequency is 1.28 eV at 12° from [10−1], 0.94 along b and 0.82 at 13° from [101], with a root mean square of 1.03.", "The resistivity times λ is 38.8 × 10⁻¹⁶ Ω m² at 10° from [10−1], 60.8 along b and 73.9 at 16° from [101], with a harmonic mean of 53.8.", "The mean plasma frequency is 1.03 eV for the majority spin and 0.08 eV for the minority spin, which add in squares. In these sums the two spins have 0.59 and 0.01 states per eV and atom, with root-mean-square velocities of 1.08 and 0.84 × 10⁵ m/s. With one relaxation time, the current's spin polarisation is 99%, in favour of the majority spin.", "The remaining notes are on the crystal's structure and ground state.", "The ground state's Fermi level lies about 0.3 eV above a gap of about 1.8 eV, with 1 electron between them for every 11 atoms."]}, "run_times": {"this_property": ["r²SCAN single point with band energies, 5 runs (11 atoms, 540 k-points, spin-polarised): from 19 s (bands at 134 k-points) to 85 s (bands at 320 k-points) on 16 vCPUs (Intel Xeon), summing to 3.7 min.", "BoltzTraP2, band interpolation and Boltzmann transport, 3 runs (11 atoms, 7 bands): from 3 s (134 irreducible k-points) to 6 s (896 irreducible k-points) on 4 vCPUs (Intel Xeon), summing to 13 s.", "Together these used 60 vCPU-minutes."]}}